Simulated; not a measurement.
{"series": "Wet etching by H₃PO₄, with 3 further water molecules: M(OH)₃–OSi(OH)₃", "what_changes": "the element M", "about": "These values are gathered from the members' own records, and the series may have further members that aren't given here. A pair of members is compared in the methods that have both. The methods disagree on it if two put it in opposite orders, each by more than any stated margin, and it's otherwise too close to tell if one is within that margin. Signs are counted likewise. A percentage is null where the mean size is within the margin. Agreement between methods doesn't show that they're right.", "quantities": [{"quantity": "the free-energy barrier at 25 °C, in kJ/mol, as the largest rise from the separate reactants, their complex or an intermediate", "methods_and_checks": ["Each cluster is a free molecule, whose name gives the bond that breaks after a dash, or as atoms 1 and 2 of its SMILES, and one step's rate isn't a film's etch rate. The functionals' values are def2-TZVPD single points by PySCF 2.15.1, in SMD water unless another continuum is named, on B3LYP-D4's structures, which a learned potential proposed, and with B3LYP-D4's vibrations. Any CCSD(T) is Psi4 1.11's DLPNO, with MP2's correction to the basis limit and ωB97M-V's solvation. The separate reactants are the cluster alone, and the etchant with its waters, each at 1 mol/L but for water, which is pure. Every method's barrier is along the path whose top is the lowest found by ωB97M-V, though it may start from a minimum beside that path, and every method's highest free energy is on that same path, which needn't be the lowest by the other methods. These calculations missed their check against measurements. ωB97M-V's barriers are 13 kJ/mol (17%) off on average for molecules in water, and order 49 of 53 clearly different pairs rightly, but its differences are about as far off as the measured ones are large. Against films' etch rates it's 27 kJ/mol (30%) off for Si, Ge and their compounds, and 44 (54%) too low for metals' oxides. It orders only 24 of 35 clear pairs of films rightly, and wrongly makes nitride faster than silica in dilute HF, and Ge slower than Si in H₂O₂.", {"for": ["Sn(OH)₃–OSi(OH)₃", "Ti(OH)₃–OSi(OH)₃", "Zr(OH)₃–OSi(OH)₃", "Hf(OH)₃–OSi(OH)₃"], "about": "A metal starts with at most four neighbours here, fewer than it has in many solids, and so may react far more easily than its film. Its levels include its uptake of water, which is taken to be fast, so they aren't like for like with a nonmetal's. It can take up only the case's own few waters, which it shares with any second metal, so it may still have too few."}], "members": [{"member": "Si(OH)₃–OSi(OH)₃", "note": "Associative.", "ωB97M-V": 74.7, "PBE0-D3(BJ)": 79.2, "r²SCAN-D4": 76.6, "LC-ωPBE-D3(BJ)": 73.6, "ωB97M-V in C-PCM": 72.4}, {"member": "Ge(OH)₃–OSi(OH)₃", "note": "Associative.", "ωB97M-V": 40.9, "LC-ωPBE-D3(BJ)": 41.9, "ωB97M-V in C-PCM": 38.3}, {"member": "Sn(OH)₃–OSi(OH)₃", "note": "Binding first. Its record lists a doubt.", "ωB97M-V": 50.4, "PBE0-D3(BJ)": 48.3, "r²SCAN-D4": 53.9, "LC-ωPBE-D3(BJ)": 53.4, "ωB97M-V in C-PCM": 41.2}, {"member": "Ti(OH)₃–OSi(OH)₃", "note": "Binding first.", "ωB97M-V": 44.9, "PBE0-D3(BJ)": 45.1, "r²SCAN-D4": 44.2, "LC-ωPBE-D3(BJ)": 42.5, "ωB97M-V in C-PCM": 49.9}, {"member": "Zr(OH)₃–OSi(OH)₃", "note": "Binding first.", "ωB97M-V": 47.5, "PBE0-D3(BJ)": 55.0, "r²SCAN-D4": 49.1, "LC-ωPBE-D3(BJ)": 52.4, "ωB97M-V in C-PCM": 56.4}, {"member": "Hf(OH)₃–OSi(OH)₃", "note": "Binding first.", "ωB97M-V": 62.2, "PBE0-D3(BJ)": 52.1, "r²SCAN-D4": 51.4}]}, {"quantity": "the path's highest free energy above the separate reactants at 25 °C, in kJ/mol", "methods_and_checks": ["Each cluster is a free molecule, whose name gives the bond that breaks after a dash, or as atoms 1 and 2 of its SMILES, and one step's rate isn't a film's etch rate. The functionals' values are def2-TZVPD single points by PySCF 2.15.1, in SMD water unless another continuum is named, on B3LYP-D4's structures, which a learned potential proposed, and with B3LYP-D4's vibrations. Any CCSD(T) is Psi4 1.11's DLPNO, with MP2's correction to the basis limit and ωB97M-V's solvation. The separate reactants are the cluster alone, and the etchant with its waters, each at 1 mol/L but for water, which is pure. Every method's barrier is along the path whose top is the lowest found by ωB97M-V, though it may start from a minimum beside that path, and every method's highest free energy is on that same path, which needn't be the lowest by the other methods. These calculations missed their check against measurements. ωB97M-V's barriers are 13 kJ/mol (17%) off on average for molecules in water, and order 49 of 53 clearly different pairs rightly, but its differences are about as far off as the measured ones are large. Against films' etch rates it's 27 kJ/mol (30%) off for Si, Ge and their compounds, and 44 (54%) too low for metals' oxides. It orders only 24 of 35 clear pairs of films rightly, and wrongly makes nitride faster than silica in dilute HF, and Ge slower than Si in H₂O₂.", {"for": ["Sn(OH)₃–OSi(OH)₃", "Ti(OH)₃–OSi(OH)₃", "Zr(OH)₃–OSi(OH)₃", "Hf(OH)₃–OSi(OH)₃"], "about": "A metal starts with at most four neighbours here, fewer than it has in many solids, and so may react far more easily than its film. Its levels include its uptake of water, which is taken to be fast, so they aren't like for like with a nonmetal's. It can take up only the case's own few waters, which it shares with any second metal, so it may still have too few."}], "members": [{"member": "Si(OH)₃–OSi(OH)₃", "ωB97M-V": 74.7, "PBE0-D3(BJ)": 72.1, "r²SCAN-D4": 67.2, "LC-ωPBE-D3(BJ)": 73.6, "ωB97M-V in C-PCM": 69.2}, {"member": "Ge(OH)₃–OSi(OH)₃", "ωB97M-V": 40.9, "LC-ωPBE-D3(BJ)": 41.8, "ωB97M-V in C-PCM": 36.2}, {"member": "Sn(OH)₃–OSi(OH)₃", "ωB97M-V": -10.5, "PBE0-D3(BJ)": -12.5, "r²SCAN-D4": -23.6, "LC-ωPBE-D3(BJ)": -11.2, "ωB97M-V in C-PCM": -19.3}, {"member": "Ti(OH)₃–OSi(OH)₃", "ωB97M-V": 5.2, "PBE0-D3(BJ)": 7.6, "r²SCAN-D4": -2.3, "LC-ωPBE-D3(BJ)": 6.3, "ωB97M-V in C-PCM": 2.9}, {"member": "Zr(OH)₃–OSi(OH)₃", "ωB97M-V": -25.1, "PBE0-D3(BJ)": -21.4, "r²SCAN-D4": -33.9, "LC-ωPBE-D3(BJ)": -25.2, "ωB97M-V in C-PCM": -26.5}, {"member": "Hf(OH)₃–OSi(OH)₃", "ωB97M-V": -30.5, "PBE0-D3(BJ)": -21.9, "r²SCAN-D4": -37.3, "LC-ωPBE-D3(BJ)": -29.8, "ωB97M-V in C-PCM": -29.9}]}, {"quantity": "the free energy of the whole reaction with the neutral reagent, between separate molecules with no explicit water at 25 °C, in kJ/mol", "methods_and_checks": ["Each cluster is a free molecule, whose name gives the bond that breaks after a dash, or as atoms 1 and 2 of its SMILES, and one step's rate isn't a film's etch rate. The functionals' values are def2-TZVPD single points by PySCF 2.15.1, in SMD water unless another continuum is named, on B3LYP-D4's structures, which a learned potential proposed, and with B3LYP-D4's vibrations. Any CCSD(T) is Psi4 1.11's DLPNO, with MP2's correction to the basis limit and ωB97M-V's solvation. The separate reactants are the cluster alone, and the etchant with its waters, each at 1 mol/L but for water, which is pure.", "Against eight measured equilibria, ωB97M-V's net reactions are 28 kJ/mol (109%) too favourable for the four in which HF replaces a borate's OH, and 6 (47%) off on average for the rest."], "members": [{"member": "Si(OH)₃–OSi(OH)₃", "ωB97M-V": 7.5, "PBE0-D3(BJ)": 7.2, "r²SCAN-D4": 7.6, "LC-ωPBE-D3(BJ)": 7.4, "CCSD(T)": 7.5, "ωB97M-V in C-PCM": 6.6}, {"member": "Ge(OH)₃–OSi(OH)₃", "ωB97M-V": 1.6, "PBE0-D3(BJ)": 1.4, "r²SCAN-D4": 2.1, "LC-ωPBE-D3(BJ)": 1.9, "CCSD(T)": 2.0, "ωB97M-V in C-PCM": 7.5}, {"member": "Sn(OH)₃–OSi(OH)₃", "ωB97M-V": -9.9, "PBE0-D3(BJ)": -11.4, "r²SCAN-D4": -10.5, "LC-ωPBE-D3(BJ)": -10.6, "CCSD(T)": -9.5, "ωB97M-V in C-PCM": -3.7}, {"member": "Ti(OH)₃–OSi(OH)₃", "ωB97M-V": -8.2, "PBE0-D3(BJ)": -9.1, "r²SCAN-D4": -8.0, "LC-ωPBE-D3(BJ)": -10.1, "CCSD(T)": -6.6, "ωB97M-V in C-PCM": -2.3}, {"member": "Zr(OH)₃–OSi(OH)₃", "ωB97M-V": -10.5, "PBE0-D3(BJ)": -12.5, "r²SCAN-D4": -11.8, "LC-ωPBE-D3(BJ)": -12.2, "CCSD(T)": -11.3, "ωB97M-V in C-PCM": 2.7}, {"member": "Hf(OH)₃–OSi(OH)₃", "ωB97M-V": -10.0, "PBE0-D3(BJ)": -11.7, "r²SCAN-D4": -11.1, "LC-ωPBE-D3(BJ)": -11.5, "CCSD(T)": -9.7, "ωB97M-V in C-PCM": 4.0}], "agreement": {"margin": 4.0, "all methods": {"on_each_member's_sign": {"agree": 1, "disagree": 0, "too_close_to_tell": 5}, "on_each_pair's_order": {"agree": 5, "disagree": 1, "too_close_to_tell": 9}}, "PBE0-D3(BJ) against ωB97M-V": {"on_each_member's_sign": {"agree": 5, "disagree": 0, "too_close_to_tell": 1}, "on_each_pair's_order": {"agree": 9, "disagree": 0, "too_close_to_tell": 6}, "mean_difference": -1.1, "mean_absolute_difference_as_percent_of_the_mean_size": 13.8, "mean_absolute_difference_in_changes_between_members_as_percent_of_their_mean_size": 10.9}, "r²SCAN-D4 against ωB97M-V": {"on_each_member's_sign": {"agree": 5, "disagree": 0, "too_close_to_tell": 1}, "on_each_pair's_order": {"agree": 9, "disagree": 0, "too_close_to_tell": 6}, "mean_difference": -0.367, "mean_absolute_difference_as_percent_of_the_mean_size": 8.0, "mean_absolute_difference_in_changes_between_members_as_percent_of_their_mean_size": 10.8}, "LC-ωPBE-D3(BJ) against ωB97M-V": {"on_each_member's_sign": {"agree": 5, "disagree": 0, "too_close_to_tell": 1}, "on_each_pair's_order": {"agree": 9, "disagree": 0, "too_close_to_tell": 6}, "mean_difference": -0.933, "mean_absolute_difference_as_percent_of_the_mean_size": 13.0, "mean_absolute_difference_in_changes_between_members_as_percent_of_their_mean_size": 13.1}, "CCSD(T) against ωB97M-V": {"on_each_member's_sign": {"agree": 5, "disagree": 0, "too_close_to_tell": 1}, "on_each_pair's_order": {"agree": 9, "disagree": 0, "too_close_to_tell": 6}, "mean_difference": 0.317, "mean_absolute_difference_as_percent_of_the_mean_size": 7.3, "mean_absolute_difference_in_changes_between_members_as_percent_of_their_mean_size": 10.5}, "ωB97M-V in C-PCM against ωB97M-V": {"on_each_member's_sign": {"agree": 1, "disagree": 0, "too_close_to_tell": 5}, "on_each_pair's_order": {"agree": 5, "disagree": 0, "too_close_to_tell": 10}, "mean_difference": 7.38, "mean_absolute_difference_as_percent_of_the_mean_size": 96.6, "mean_absolute_difference_in_changes_between_members_as_percent_of_their_mean_size": 76.4}}}]}